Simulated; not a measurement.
{"material": "amorphous SiO₂/largely crystalline HfO₂ with an oxide layer of 75% Ge and 25% Al", "family": "dipole layers between amorphous silica and largely crystalline hafnia", "design": {"dopant": "Ge", "codopant": "Al", "share": 25}, "added_cations_1e14_per_cm2": {"Al": 1.81, "Ge": 5.44}, "method": "Learned potentials made this structure. NEP89 quenched the two films, and PET-MAD relaxed them, and then, with every mass set to 25 u, melted the middle of the stack at 5000 K, held it at 3200 K for 4.5 ps, cooled it to 1400 K in 9 ps and then to 100 K, and relaxed it. r²SCAN at 500 eV (PAW, Γ point, dipole correction) then relaxed it for up to 12 steps, towards 0.12 eV/Å. Atoms tagged 0 stayed where the potentials put them, and those tagged 2 moved as one body. The undoped stacks' and crystalline oxides' values were calculated beforehand in the DFT code, with the same PAW files. A threshold shift is the vacuum step of a blank, which is the same stack with a layer of HfO₂, less this stack's.", "check_against_measurements": "This method missed its check: for six elements, differences between mean shifts were 0.32 V off, where 0.25 was allowed and predicting no change gives 0.44. That supports a large change's direction, and not its size. The other quantities are unchecked. Measured with Al alone, in other stacks: +40 mV for each 10¹⁴/cm² (Suarez-Segovia et al., IEEE Electron Device Letters), and +0.12 V for 0.56 nm of its oxide (Zheng et al., IEEE Transactions on Electron Devices, 2022). No measured shift was compared for Ge.", "limits": "There is no silicon channel, gate metal or fixed charge, and the layer was put at the interface by hand. The potentials have no explicit long-range electrostatics. PET-MAD's energies favour large dipoles more than r²SCAN's do, so it probably exaggerates differences between layers. The slab's free faces can set its gap. The melt's height is fixed by an assumed volume for each oxide, which the added thickness mostly repeats.", "note": "This is one small glass. Its step scatters from glass to glass by 0.6 to 1.2 V, depending on the layer, so only the mean of many is a prediction. A state's shares are as the DFT code divides it among the atoms, and another division would give other shares.", "zero_of_the_shifts": "The blank only adds HfO₂ to HfO₂, which should shift nothing, yet its vacuum step lies 0.26 ± 0.05 V from that of the stack with no layer, for an unknown cause. So the zero of these shifts is unsure by about that much, and those from the blank were mostly more negative than the measured ones.", "threshold_shift_of_all_cells_V": {"mean": 0.017, "standard_error": 0.077, "cells": 126, "mean_from_the_stack_with_no_layer": 0.277}, "r2SCAN": {"vacuum_step_hafnia_less_silica_eV": -1.011, "slab_gap_eV": 4.052, "highest_filled_state_shares": {"O": 0.94, "Si": 0.0, "Hf": 0.06, "Ge": 0.0, "Al": 0.0}, "lowest_empty_state_shares": {"O": 0.56, "Si": 0.01, "Hf": 0.25, "Ge": 0.16, "Al": 0.02}, "threshold_shift_V": -0.851, "largest_force_left_eV_per_angstrom": 0.085, "dopants": {"Al": {"effective_coordination_number": 3.9, "oxygen_bond_angstrom": 1.746, "share_of_its_oxygens_on_Si": 0.25, "share_of_its_oxygens_on_Hf": 0.38}, "Ge": {"effective_coordination_number": 3.96, "oxygen_bond_angstrom": 1.751, "share_of_its_oxygens_on_Si": 0.1, "share_of_its_oxygens_on_Hf": 0.52}}, "Si_O_Si_bridges": 46, "oxygens_on_one_Si": 4, "O_O_bonds": 0}, "structure_from_the_learned_potentials": {"cell_angstrom": [10.5, 10.5, 29.0], "elements": "O O O O Si O Si O O O O O Si O O Si Si Si O Si Si O O O Si O Si O O Si O O O Si O O O O O Si Si O O Si O O O O O Si Si O O O O O O Si Si O Si O O O Si Si O O Si O O Si O Hf Hf O O O O O O O O O O O O Hf O O Hf Hf O O O Hf Hf O O Hf O Hf Hf O Hf Hf Hf Hf O O Hf O Hf O O O O O O O O O O Hf O O O O Hf Hf Hf Hf O O O O Hf O Hf O O Hf O O Ge Ge O O O O Ge O O O Ge O Ge O Al O Ge O O O O O Al", "tags": "01001111001000010100011011110001001000001110110010001011111100011010110121211222221112211222122211121112112111222212111121112122211212222221211111111111111111111111111", "positions_angstrom": [[7.958, 3.794, 7.64], [5.966, 8.46, 10.052], [5.118, 6.359, 5.34], [9.864, 5.05, 6.089], [2.93, 9.655, 9.555], [0.788, 2.803, 9.744], [3.396, 4.528, 11.057], [7.284, 9.596, 11.879], [9.252, 0.925, 7.791], [0.346, 1.408, 5.658], [4.81, 3.927, 11.62], [6.62, 9.999, 7.654], [1.799, 3.466, 8.602], [5.679, 4.941, 7.429], [5.818, 0.955, 5.481], [0.05, 7.632, 11.991], [1.825, 1.175, 6.336], [7.04, 8.123, 11.196], [1.164, 7.209, 6.547], [4.845, 2.131, 6.032], [5.746, 4.946, 5.796], [6.481, 3.615, 9.709], [6.654, 1.964, 11.803], [1.703, 10.051, 6.342], [1.013, 1.302, 10.307], [3.926, 7.717, 13.119], [7.904, 5.935, 12.786], [7.422, 4.561, 12.027], [5.318, 7.782, 7.67], [0.31, 5.913, 7.121], [3.46, 8.271, 5.995], [0.203, 5.025, 14.232], [8.858, 8.914, 8.82], [5.643, 9.071, 8.603], [2.972, 8.764, 10.901], [2.117, 8.838, 8.42], [7.311, 4.863, 5.331], [4.976, 3.59, 5.28], [1.847, 2.175, 7.624], [2.095, 8.552, 6.822], [9.355, 7.496, 9.381], [10.36, 9.186, 12.402], [7.851, 0.66, 9.941], [9.296, 1.217, 6.162], [7.798, 7.038, 16.436], [3.07, 3.927, 9.548], [4.357, 10.012, 8.921], [9.771, 6.56, 8.146], [8.085, 7.158, 10.33], [6.4, 3.652, 8.113], [5.002, 7.804, 6.07], [8.697, 2.614, 5.586], [0.121, 7.559, 10.37], [8.28, 0.032, 5.612], [10.398, 0.199, 9.91], [8.976, 0.932, 12.42], [3.496, 6.158, 10.961], [9.042, 0.01, 9.067], [7.636, 0.672, 11.551], [1.512, 7.133, 12.452], [6.719, 10.214, 6.017], [3.318, 1.574, 5.758], [5.481, 2.404, 7.542], [1.022, 1.215, 11.915], [10.445, 0.284, 12.682], [8.514, 4.124, 6.144], [2.398, 0.644, 9.833], [6.064, 8.851, 5.392], [6.36, 3.515, 11.317], [6.792, 7.099, 12.436], [1.253, 4.799, 7.853], [2.993, 7.441, 11.827], [6.244, 2.372, 21.896], [0.913, 7.671, 18.173], [7.709, 2.37, 23.289], [0.487, 7.379, 16.172], [10.02, 4.239, 20.061], [0.991, 5.873, 21.9], [0.992, 9.377, 21.896], [0.994, 2.376, 21.906], [8.967, 9.386, 21.699], [3.755, 7.626, 23.655], [10.097, 9.317, 18.225], [0.32, 0.758, 16.563], [10.125, 7.584, 20.061], [6.562, 4.118, 23.719], [3.718, 9.387, 21.7], [0.901, 0.466, 18.496], [5.24, 2.522, 18.155], [3.754, 4.124, 23.666], [5.131, 7.621, 22.19], [7.714, 5.869, 23.288], [7.591, 0.624, 19.911], [1.317, 7.625, 23.708], [8.97, 2.373, 21.707], [5.125, 0.623, 22.189], [9.805, 5.968, 15.72], [2.082, 2.958, 14.641], [8.466, 1.857, 15.24], [10.376, 0.626, 22.191], [4.93, 0.622, 20.018], [8.668, 9.276, 19.607], [3.541, 9.271, 19.565], [6.567, 7.62, 23.715], [3.588, 5.944, 19.49], [6.244, 0.71, 18.465], [7.714, 9.374, 23.285], [3.499, 2.302, 19.491], [10.073, 0.585, 20.099], [2.404, 0.622, 19.892], [2.464, 5.873, 23.285], [6.241, 9.372, 21.9], [2.462, 2.374, 23.294], [9.001, 4.124, 23.662], [0.025, 2.387, 18.498], [1.31, 0.623, 23.718], [2.342, 3.938, 19.593], [7.445, 9.648, 17.805], [4.766, 7.635, 20.031], [3.56, 7.9, 15.989], [9.001, 0.622, 23.664], [5.997, 9.15, 15.466], [4.87, 4.104, 20.068], [8.67, 6.039, 19.672], [6.558, 0.623, 23.714], [2.031, 5.839, 18.024], [3.752, 0.626, 23.662], [1.313, 4.127, 23.72], [10.379, 7.626, 22.187], [8.905, 2.318, 19.645], [2.034, 1.35, 15.661], [10.378, 4.122, 22.194], [9.912, 5.986, 18.053], [8.968, 5.875, 21.703], [9.006, 7.627, 23.656], [3.721, 5.87, 21.703], [2.463, 9.377, 23.284], [3.719, 2.378, 21.708], [5.126, 4.119, 22.194], [2.334, 7.612, 19.724], [6.242, 5.868, 21.903], [0.713, 4.303, 18.397], [4.724, 9.874, 17.834], [2.75, 5.588, 14.725], [5.929, 4.165, 18.527], [8.342, 3.036, 16.466], [8.773, 9.442, 15.3], [9.813, 4.027, 16.596], [8.033, 5.59, 14.394], [5.41, 6.05, 14.816], [1.787, 4.467, 13.829], [7.878, 2.025, 17.857], [7.537, 4.251, 19.306], [2.478, 1.873, 17.586], [7.521, 8.793, 16.259], [3.575, 0.184, 15.318], [3.915, 6.833, 14.641], [0.382, 0.515, 14.211], [6.786, 5.746, 15.693], [2.218, 4.206, 12.138], [4.397, 9.414, 16.147], [7.572, 7.61, 19.588], [9.372, 6.662, 12.549], [6.992, 4.22, 16.6], [2.139, 9.366, 17.98], [5.034, 5.559, 17.997], [9.552, 0.476, 15.386]]}, "structure_after_r2SCAN": {"cell_angstrom": [10.5, 10.5, 29.0], "elements": "O O O O Si O Si O O O O O Si O O Si Si Si O Si Si O O O Si O Si O O Si O O O Si O O O O O Si Si O O Si O O O O O Si Si O O O O O O Si Si O Si O O O Si Si O O Si O O Si O Hf Hf O O O O O O O O O O O O Hf O O Hf Hf O O O Hf Hf O O Hf O Hf Hf O Hf Hf Hf Hf O O Hf O Hf O O O O O O O O O O Hf O O O O Hf Hf Hf Hf O O O O Hf O Hf O O Hf O O Ge Ge O O O O Ge O O O Ge O Ge O Al O Ge O O O O O Al", "tags": "01001111001000010100011011110001001000001110110010001011111100011010110121211222221112211222122211121112112111222212111121112122211212222221211111111111111111111111111", "positions_angstrom": [[7.958, 3.794, 7.64], [5.961, 8.437, 10.043], [5.118, 6.359, 5.34], [9.864, 5.05, 6.089], [2.939, 9.622, 9.579], [0.804, 2.771, 9.756], [3.356, 4.447, 11.089], [7.246, 9.563, 11.879], [9.252, 0.925, 7.791], [0.346, 1.408, 5.658], [4.785, 3.873, 11.629], [6.62, 9.999, 7.654], [1.799, 3.466, 8.602], [5.679, 4.941, 7.429], [5.818, 0.955, 5.481], [0.014, 7.575, 11.999], [1.825, 1.175, 6.336], [7.025, 8.087, 11.195], [1.164, 7.209, 6.547], [4.845, 2.131, 6.032], [5.746, 4.946, 5.796], [6.469, 3.597, 9.706], [6.609, 1.919, 11.791], [1.703, 10.051, 6.342], [1.012, 1.276, 10.352], [3.882, 7.61, 13.161], [7.888, 5.871, 12.78], [7.4, 4.505, 12.016], [5.318, 7.782, 7.67], [0.31, 5.913, 7.121], [3.46, 8.271, 5.995], [0.17, 4.784, 14.298], [8.858, 8.914, 8.82], [5.643, 9.071, 8.603], [2.994, 8.693, 10.904], [2.117, 8.838, 8.42], [7.311, 4.863, 5.331], [4.976, 3.59, 5.28], [1.847, 2.175, 7.624], [2.095, 8.552, 6.822], [9.352, 7.494, 9.38], [10.272, 9.126, 12.394], [7.838, 0.631, 9.942], [9.296, 1.217, 6.162], [7.61, 6.787, 16.522], [3.066, 3.901, 9.552], [4.357, 10.012, 8.921], [9.771, 6.56, 8.146], [8.081, 7.145, 10.32], [6.4, 3.652, 8.113], [5.002, 7.804, 6.07], [8.697, 2.614, 5.586], [0.112, 7.524, 10.376], [8.28, 0.032, 5.612], [10.394, 0.192, 9.912], [8.93, 0.9, 12.416], [3.427, 6.075, 11.01], [9.041, 0.009, 9.068], [7.596, 0.636, 11.548], [1.473, 7.107, 12.478], [6.719, 10.214, 6.017], [3.318, 1.574, 5.758], [5.481, 2.404, 7.542], [0.974, 1.149, 11.962], [10.375, 0.221, 12.705], [8.514, 4.124, 6.144], [2.398, 0.602, 9.897], [6.064, 8.851, 5.392], [6.329, 3.471, 11.311], [6.792, 7.048, 12.425], [1.253, 4.799, 7.853], [2.958, 7.38, 11.855], [5.91, 2.029, 22.016], [0.642, 7.328, 18.294], [7.375, 2.026, 23.408], [0.309, 7.056, 16.285], [9.716, 3.892, 20.168], [0.657, 5.529, 22.019], [0.657, 9.034, 22.016], [0.66, 2.032, 22.025], [8.633, 9.042, 21.818], [3.421, 7.283, 23.775], [9.831, 8.974, 18.332], [0.148, 0.42, 16.636], [9.821, 7.244, 20.178], [6.227, 3.774, 23.838], [3.384, 9.043, 21.819], [0.619, 0.115, 18.592], [4.988, 2.212, 18.265], [3.419, 3.781, 23.785], [4.797, 7.277, 22.309], [7.379, 5.526, 23.407], [7.295, 0.306, 20.009], [0.982, 7.282, 23.828], [8.635, 2.03, 21.826], [4.791, 0.279, 22.308], [9.685, 5.63, 15.79], [2.018, 2.7, 14.669], [8.303, 1.541, 15.313], [10.041, 0.282, 22.31], [4.638, 0.293, 20.113], [8.381, 8.941, 19.71], [3.269, 8.937, 19.671], [6.232, 7.277, 23.834], [3.271, 5.605, 19.618], [5.98, 0.398, 18.557], [7.38, 9.031, 23.404], [3.204, 1.961, 19.604], [9.774, 0.232, 20.204], [2.107, 0.29, 19.988], [2.129, 5.529, 23.404], [5.906, 9.028, 22.019], [2.128, 2.03, 23.413], [8.667, 3.781, 23.782], [-0.253, 2.03, 18.62], [0.975, 0.279, 23.837], [2.054, 3.606, 19.753], [7.226, 9.361, 17.885], [4.463, 7.298, 20.148], [3.418, 7.61, 16.01], [8.666, 0.278, 23.783], [5.82, 8.973, 15.543], [4.563, 3.755, 20.21], [8.397, 5.713, 19.764], [6.224, 0.279, 23.834], [1.757, 5.488, 18.15], [3.417, 0.282, 23.781], [0.979, 3.783, 23.84], [10.044, 7.282, 22.306], [8.623, 1.977, 19.75], [1.842, 1.131, 15.764], [10.043, 3.779, 22.314], [9.653, 5.632, 18.148], [8.634, 5.532, 21.822], [8.671, 7.283, 23.775], [3.387, 5.527, 21.822], [2.128, 9.034, 23.403], [3.384, 2.034, 21.827], [4.791, 3.776, 22.313], [2.037, 7.277, 19.847], [5.908, 5.525, 22.023], [0.452, 3.939, 18.525], [4.486, 9.532, 17.942], [2.781, 5.31, 14.659], [5.606, 3.848, 18.714], [8.163, 2.728, 16.531], [8.613, 9.156, 15.368], [9.697, 3.66, 16.652], [8.009, 5.499, 14.38], [5.378, 5.895, 14.77], [1.74, 4.207, 13.849], [7.629, 1.742, 17.932], [7.235, 3.934, 19.402], [2.217, 1.636, 17.712], [7.338, 8.53, 16.323], [3.349, -0.071, 15.476], [3.86, 6.63, 14.624], [0.244, 0.367, 14.264], [6.717, 5.503, 15.661], [2.18, 4.035, 12.14], [4.209, 9.136, 16.233], [7.289, 7.278, 19.666], [9.368, 6.554, 12.532], [6.911, 3.976, 16.522], [1.882, 9.02, 18.1], [4.72, 5.212, 18.132], [9.403, 0.182, 15.431]]}, "run_times": ["melt and quench of 2 cells with the learned potential PET-MAD, 64 runs (167 atoms): 1,915 to 5,042 s each on 4 vCPUs (AMD EPYC, Intel Xeon).", "r²SCAN relaxation, 128 runs (167 atoms): 102 to 1,306 s each on 16 vCPUs (AMD EPYC, Intel Xeon).", "HSE06 single point, 4 runs (167 atoms): 376 to 426 s each on 16 vCPUs (AMD EPYC)."]}